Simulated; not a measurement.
{"subject": "A step of wet etching: the Al–Sb bond of AlCl₂(H₂O)–SbH₂, attacked in water by HCl, with 3 further water molecules", "context": "The cluster is a free molecule that stands for one site of AlSb, with no lattice to hold it. A metal starts with at most four neighbours here, fewer than it has in many solids, and so may react far more easily than its film. Its levels include its uptake of water, which is taken to be fast, so they aren't like for like with a nonmetal's. It can take up only the case's own few waters, which it shares with any second metal, so it may still have too few. The etchant is met in hydrochloric acid and the SC-2 clean. Clusters and etchants are crossed systematically, so this needn't be a workable etch, and one step's rate isn't a film's etch rate.", "cluster_smiles": "[OH2]->[Al:1]([Cl])([Cl])[SbH2:2]", "etchant_smiles": "[ClH:3]", "numbered_atoms": "1 is the centre, 2 leaves it, and 3 or an atom like it attacks. Protons on N, O, S and halogens are free to move, so the names are of the starting forms.", "total_charge": 0, "method": {"search": "A learned potential (OrbMol-v2), with a correction for the solvent that we fitted to DFT, searched at random for the complexes, intermediates and saddles, with protons passing directly or by way of the other molecules. It kept only paths on which the named etchant breaks the named bond, though a water may bind the centre too, and which leave the cluster's other bonds whole. So an attack by another of the molecules, on another bond or on a capping group may be faster. Most of that search ran on a quicker network that we taught to copy the potential, which then refined the lowest. A second search tried more of the waters on each metal, and other ways of sharing them and their protons, at the minima and saddles of the likelier paths, and a third did so again at those that then seemed to decide the barrier. DFT converged those that seemed clearly lower, and ωB97M-V chose among them. B3LYP-D4 binds each of a metal's ligands about 10 kJ/mol more weakly than ωB97M-V. That, and its liking for H₃O⁺, were then allowed for in choosing those forms, the paths and the side wells. All structures are closed shells, so no path by way of radicals, or of the solid's own electrons and holes, was searched.", "structures_and_vibrations": "B3LYP-D4 in PySCF, in a C-PCM continuum of water with SMD's radii (but at least 2 Å for metals), then converged the lowest candidates, followed each saddle downhill to both its ends by relaxations in short steps, and gave the vibrations, by differences of its forces. Its basis is def2-SVP on H to F, and def2-TZVP on heavier atoms without the main groups' f functions, with diffuse functions on N, chalcogens and halogens. Every structure, vibration and energy here is from DFT or beyond. ", "energies": "Final energies are single points by PySCF, in the def2-TZVPD basis with density fitting, in SMD's continuum of water at 25 °C, with SMD18's radii for Br and I and at least 2 Å for each metal. Elements past Kr have def2's scalar-relativistic core potentials, and there is no other relativity, no spin–orbit coupling and no counterpoise correction. The second continuum is C-PCM, with 1.2 times the van der Waals radii (1.32 Å for H, and at least 2.4 Å for metals) and no surface tensions. The values in a vacuum are on the same structures. There most ions with two or more negative charges don't bind their last electrons, which only the basis holds in. CCSD(T) is a composite estimate of its basis limit in a vacuum, with ωB97M-V's solvation energy added: Hartree–Fock in quadruple zeta, MP2's correlation extrapolated from triple and quadruple zeta (both by PySCF), and Psi4's DLPNO-CCSD(T) less its local MP2 in triple zeta, with its normal cut-offs, but for a tight one on pairs and looser ones on triples. The bases are jun-cc-pV(n+d)Z for H, B to F and Al to Cl, cc-pwCVnZ for the d block, and aug-cc-pwCVnZ less its highest diffuse shell for the heavier p block, with core potentials from Cu on. The d block's outer cores and the heavier p block's d shells are correlated, and other cores are frozen. On 14 small reactions of ours, the local approximation was 0.014 eV (0.6% of their mean size) from canonical CCSD(T) on average, and at most 0.04 eV (3%), and bound every complex a little too weakly.", "charges_and_bond_orders": "Charges, Wiberg's bond orders (both in intrinsic atomic orbitals) and frontier levels are ωB97M-V's in SMD. Atoms are numbered by their lines in that point's own structure, and angles are in degrees.", "free_energies": "A free energy adds to each method's energy the zero-point and thermal terms of a rigid rotor and harmonic oscillator, with Grimme's free-rotor entropy for soft modes, at 1 mol/L. Each state is the lowest arrangement that was found for it, with no symmetry number or entropy of conformers, so values are for one bond. Changes of conformer and of hydrogen bonds, the moves of protons away from an intermediate's centre or within the reactants' and products' complexes, and a metal's uptake of water are all taken to be fast.", "barriers_and_rates": "The barrier is the largest rise in free energy along the path, from the separate reactants, their complex, or any intermediate that is reached before that rise's top. B3LYP-D4, with estimated thermal terms, judges which minima off the path are so reached. But where such a minimum seemed deep enough to raise the barrier, and its way in lay within about 30 kJ/mol of that top, ωB97M-V at 25 °C settles it for all methods. Every method's barrier is along the path that is lowest by ωB97M-V, which needn't be its own lowest. Rates are Eyring's, with no tunnelling or recrossing. The continuum is that of pure water at 25 °C at every temperature, which is a rough stand-in for a hot or concentrated bath, and its own entropy is counted in the energy. Bringing molecules together costs a gas's entropy here, so a barrier from the separate reactants probably grows too fast with temperature, by roughly 15 kJ/mol in 100 K, and these rates give no reliable activation energy."}, "known_errors": "These calculations missed their check against measurements, in every method. On 31 measured rates of molecules in water, ωB97M-V's barriers are 13 kJ/mol (17%) off on average, which is over a hundredfold in rate. It orders 49 of 53 clearly different pairs of molecules' rates rightly, but its differences are about as far off as the measured ones are large. Against 19 etch rates of Si, Ge and their compounds, each taken as one site's barrier, it's 27 kJ/mol (30%) off, and orders only 16 of 21 clear pairs rightly, so it doesn't predict selectivities. Its 22 activation energies are 30 kJ/mol (51%) too low on average. No molecule tested an oxidation, fluoride's attack on Si, or any bond of Si or Ge but Si–O, and nothing tested HfO₂, ZrO₂, a low-k film or any III–V compound but AlN. For metals, ωB97M-V's barriers are 15 kJ/mol (29%) too low on average for eight exchanges on dissolved Al and Ga. Against nine etch rates of metals' oxides they are 44 (54%) too low, and order only 8 of 14 clear pairs rightly. In our own tests, three new searches in place of the one, with an earlier and less thorough way of following them up, moved 102 barriers by 4 kJ/mol (6%) on average, 13 of them by over 10, and by at most 26. Converging and vibrating the structures again in a triple-zeta basis on every atom moved 21 smaller cases' barriers by 1.2 kJ/mol (1.4%) on average, and by at most 4. The forces leave out the grid's response. Adding it, on a finer grid, moved 34 structures' free energies by 0.3 kJ/mol on average (0.4% of a typical barrier), and by at most 3.", "separate_reactants": {"about": "The zero of every level is the cluster alone at 1 mol/L, and the etchant together with its waters at 1 mol/L, each in the continuum. That leaves out the coming together of Cl⁻ and H₃O⁺ from a dilute bath, whose free energy is +22 kJ/mol by ωB97M-V at 1 mol/L, from three waters round each. Its metal has taken up no more water there, so the other levels include any that it then binds.", "cluster": {"centre": "Al2", "centre's_charge": 0.91, "centre's_neighbours": [{"atoms": "Al2–Sb5", "group": "SbH₂, which leaves", "length_ang": 2.647, "bond_order": 0.93, "charge": 0.02}, {"atoms": "Al2–O1", "group": "OH₂", "length_ang": 1.894, "bond_order": 0.38, "charge": -0.7, "hydrogen_bonds_accepted": 0, "angle_from_the_leaving_atom": 109}, {"atoms": "Al2–Cl3", "group": "Cl", "length_ang": 2.176, "bond_order": 0.78, "charge": -0.48, "hydrogen_bonds_accepted": 0, "angle_from_the_leaving_atom": 115}, {"atoms": "Al2–Cl4", "group": "Cl", "length_ang": 2.172, "bond_order": 0.79, "charge": -0.47, "hydrogen_bonds_accepted": 0, "angle_from_the_leaving_atom": 116}], "highest_filled_eV": -8.376, "lowest_empty_eV": 0.508}, "etchant_with_its_waters": {"molecules": "Cl⁻ + H₃O⁺ + 2 H₂O", "highest_filled_eV": -9.665}}, "mechanism": "direct: no adduct of the new group was found to lie on the path", "lowest_path_found": [{"point": "the reactants' complex", "molecules": "AlSbH₄OCl₂ + Cl⁻ + H₃O⁺ + 2 H₂O", "free_energy_at_25_C_kJ_per_mol": {"ωB97M-V": 5.6, "PBE0-D3(BJ)": 0.4, "r²SCAN-D4": 3.2, "LC-ωPBE-D3(BJ)": 4.2, "ωB97M-V in C-PCM": 7.2}, "energy_without_thermal_terms_by_ωB97M-V_kJ_per_mol": -54.2, "centre": "Al2", "centre's_charge": 0.9, "centre's_neighbours": [{"atoms": "Al2–Sb5", "group": "SbH₂, which leaves", "length_ang": 2.653, "bond_order": 0.93, "charge": 0.01}, {"atoms": "Al2–O1", "group": "OH₂", "length_ang": 1.849, "bond_order": 0.42, "charge": -0.73, "hydrogen_bonds_accepted": 0, "angle_from_the_leaving_atom": 108}, {"atoms": "Al2–Cl3", "group": "Cl", "length_ang": 2.177, "bond_order": 0.79, "charge": -0.47, "hydrogen_bonds_accepted": 0, "angle_from_the_leaving_atom": 114}, {"atoms": "Al2–Cl4", "group": "Cl", "length_ang": 2.199, "bond_order": 0.74, "charge": -0.46, "hydrogen_bonds_accepted": 1, "angle_from_the_leaving_atom": 118}]}, {"point": "saddle 1", "what": "Between the two ends of its descents, H14 moves from Cl6 to Sb5.", "unstable_mode_per_cm": "675i", "that_mode_mostly_changes": ["Cl6–H14", "Sb5–H14"], "free_energy_at_25_C_kJ_per_mol": {"ωB97M-V": 40.3, "PBE0-D3(BJ)": 24.4, "r²SCAN-D4": 23.1, "LC-ωPBE-D3(BJ)": 29.8, "ωB97M-V in C-PCM": 41.4}, "energy_without_thermal_terms_by_ωB97M-V_kJ_per_mol": 2.8, "centre": "Al2", "centre's_charge": 0.98, "centre's_neighbours": [{"atoms": "Al2–Sb5", "group": "SbH₂, which leaves", "length_ang": 2.66, "bond_order": 0.79, "charge": 0.25}, {"atoms": "Al2–O1", "group": "OH₂", "length_ang": 1.82, "bond_order": 0.44, "charge": -0.78, "hydrogen_bonds_accepted": 0, "angle_from_the_leaving_atom": 106}, {"atoms": "Al2–Cl3", "group": "Cl", "length_ang": 2.159, "bond_order": 0.81, "charge": -0.46, "hydrogen_bonds_accepted": 0, "angle_from_the_leaving_atom": 112}, {"atoms": "Al2–Cl4", "group": "Cl", "length_ang": 2.159, "bond_order": 0.81, "charge": -0.46, "hydrogen_bonds_accepted": 0, "angle_from_the_leaving_atom": 114}], "other_changing_bonds": [{"atoms": "Sb5–H14", "length_ang": 1.967, "bond_order": 0.52}, {"atoms": "Cl6–H14", "length_ang": 1.59, "bond_order": 0.44}]}, {"point": "intermediate 1", "what": "an intermediate with the bond whole, and no new group other than water on the metal", "molecules": "AlSbH₉O₃Cl₂⁺ + Cl⁻ + H₂O", "free_energy_at_25_C_kJ_per_mol": {"ωB97M-V": -71.1, "PBE0-D3(BJ)": -51.6, "r²SCAN-D4": -62.4, "LC-ωPBE-D3(BJ)": -69.5, "ωB97M-V in C-PCM": -73.7}, "energy_without_thermal_terms_by_ωB97M-V_kJ_per_mol": -122.0, "centre": "Al2", "centre's_charge": 1.12, "centre's_neighbours": [{"atoms": "Al2–Sb5", "group": "SbH₃, which leaves", "length_ang": 3.146, "bond_order": 0.34, "charge": 0.48}, {"atoms": "Al2–O1", "group": "OH₂", "length_ang": 1.95, "bond_order": 0.35, "charge": -0.7, "hydrogen_bonds_accepted": 0, "angle_from_the_leaving_atom": 83}, {"atoms": "Al2–Cl3", "group": "Cl", "length_ang": 2.242, "bond_order": 0.69, "charge": -0.52, "hydrogen_bonds_accepted": 0, "angle_from_the_leaving_atom": 85}, {"atoms": "Al2–Cl4", "group": "Cl", "length_ang": 2.247, "bond_order": 0.68, "charge": -0.52, "hydrogen_bonds_accepted": 0, "angle_from_the_leaving_atom": 87}, {"atoms": "Al2–O7", "group": "OH₂", "length_ang": 1.91, "bond_order": 0.37, "charge": -0.7, "hydrogen_bonds_accepted": 0, "angle_from_the_leaving_atom": 173}, {"atoms": "Al2–O9", "group": "OH₂", "length_ang": 1.908, "bond_order": 0.37, "charge": -0.73, "hydrogen_bonds_accepted": 0, "angle_from_the_leaving_atom": 84}], "imaginary_modes_counted_as_real_per_cm": ["9i"]}, {"point": "saddle 2", "what": "Between the two ends of its descents, Al2–Cl6 forms and Al2–Sb5 breaks.", "unstable_mode_per_cm": "53i", "that_mode_mostly_changes": ["Al2–Cl6"], "free_energy_at_25_C_kJ_per_mol": {"ωB97M-V": -8.2, "PBE0-D3(BJ)": 6.7, "r²SCAN-D4": 0.2, "LC-ωPBE-D3(BJ)": -12.8, "ωB97M-V in C-PCM": -15.8}, "energy_without_thermal_terms_by_ωB97M-V_kJ_per_mol": -65.0, "centre": "Al2", "centre's_charge": 1.02, "centre's_neighbours": [{"atoms": "Al2–Sb5", "group": "SbH₃, which leaves", "length_ang": 2.804, "bond_order": 0.57, "charge": 0.59}, {"atoms": "Al2–O1", "group": "OH₂", "length_ang": 1.86, "bond_order": 0.42, "charge": -0.72, "hydrogen_bonds_accepted": 0, "angle_from_the_leaving_atom": 145}, {"atoms": "Al2–Cl3", "group": "Cl", "length_ang": 2.194, "bond_order": 0.74, "charge": -0.49, "hydrogen_bonds_accepted": 0, "angle_from_the_leaving_atom": 106}, {"atoms": "Al2–Cl4", "group": "Cl", "length_ang": 2.232, "bond_order": 0.7, "charge": -0.51, "hydrogen_bonds_accepted": 0, "angle_from_the_leaving_atom": 89}, {"atoms": "Al2–Cl6", "group": "Cl", "length_ang": 3.443, "bond_order": 0.12, "charge": -0.77, "hydrogen_bonds_accepted": 1, "angle_from_the_leaving_atom": 65}, {"atoms": "Al2–O9", "group": "OH₂", "length_ang": 1.921, "bond_order": 0.36, "charge": -0.73, "hydrogen_bonds_accepted": 0, "angle_from_the_leaving_atom": 83}]}, {"point": "the products' complex", "molecules": "AlH₂OCl₃ + SbH₃ + 3 H₂O", "free_energy_at_25_C_kJ_per_mol": {"ωB97M-V": -89.1, "PBE0-D3(BJ)": -76.2, "r²SCAN-D4": -83.8, "LC-ωPBE-D3(BJ)": -89.3, "ωB97M-V in C-PCM": -89.9}, "energy_without_thermal_terms_by_ωB97M-V_kJ_per_mol": -129.2, "centre": "Al2", "centre's_charge": 1.09, "centre's_neighbours": [{"atoms": "Al2–Sb5", "group": "SbH₃, which leaves", "length_ang": 4.417, "bond_order": 0, "charge": 0.34}, {"atoms": "Al2–O1", "group": "OH₂", "length_ang": 1.795, "bond_order": 0.46, "charge": -0.78, "hydrogen_bonds_accepted": 0}, {"atoms": "Al2–Cl3", "group": "Cl", "length_ang": 2.153, "bond_order": 0.79, "charge": -0.47, "hydrogen_bonds_accepted": 0}, {"atoms": "Al2–Cl4", "group": "Cl", "length_ang": 2.156, "bond_order": 0.79, "charge": -0.47, "hydrogen_bonds_accepted": 0}, {"atoms": "Al2–Cl6", "group": "Cl", "length_ang": 2.153, "bond_order": 0.79, "charge": -0.47, "hydrogen_bonds_accepted": 0}], "imaginary_modes_counted_as_real_per_cm": ["15i"]}], "barrier": {"at_25_C_kJ_per_mol": {"ωB97M-V": 62.9, "PBE0-D3(BJ)": 58.4, "r²SCAN-D4": 62.6, "LC-ωPBE-D3(BJ)": 56.7, "ωB97M-V in C-PCM": 57.9}, "range_over_the_methods_kJ_per_mol": 6.2, "that_range_as_percent_of_ωB97M-V's_barrier": 10, "by_ωB97M-V_it_runs": "from intermediate 1 to saddle 2", "its_parts_by_ωB97M-V_kJ_per_mol": {"energy_in_a_vacuum": 66.3, "the_continuum": -9.3, "zero_point_energy": 0.6, "thermal_enthalpy": -3.0, "minus_T_times_entropy": 8.3}, "the_same_rise_by_the_structures'_B3LYP-D4_kJ_per_mol": 56.3}, "rates": [{"celsius": 25, "barrier_by_ωB97M-V_kJ_per_mol": 62.9, "log10_of_the_rate_per_second_with_1_mol_per_L_of_etchant_with_its_parts_together": {"ωB97M-V": 1.8, "PBE0-D3(BJ)": 2.6, "r²SCAN-D4": 1.8, "LC-ωPBE-D3(BJ)": 2.9, "ωB97M-V in C-PCM": 2.7}}, {"celsius": 80, "barrier_by_ωB97M-V_kJ_per_mol": 64.1, "log10_of_the_rate_per_second_with_1_mol_per_L_of_etchant_with_its_parts_together": {"ωB97M-V": 3.4, "PBE0-D3(BJ)": 4.1, "r²SCAN-D4": 3.4, "LC-ωPBE-D3(BJ)": 4.3, "ωB97M-V in C-PCM": 4.1}}], "ways_into_side_wells": [{"from": "intermediate 1", "to": "an intermediate with the bond whole, and a new group other than water on the metal", "point": "saddle 3", "what": "Between the two ends of its descents, Al2–Cl6 forms.", "unstable_mode_per_cm": "92i", "that_mode_mostly_changes": ["Al2–Cl6"], "free_energy_at_25_C_kJ_per_mol": {"ωB97M-V": 12.5, "PBE0-D3(BJ)": 17.7, "r²SCAN-D4": 16.9, "LC-ωPBE-D3(BJ)": 1.7, "ωB97M-V in C-PCM": 21.1}, "energy_without_thermal_terms_by_ωB97M-V_kJ_per_mol": -41.3, "centre": "Al2", "centre's_charge": 0.95, "centre's_neighbours": [{"atoms": "Al2–Sb5", "group": "SbH₃, which leaves", "length_ang": 2.71, "bond_order": 0.66, "charge": 0.61}, {"atoms": "Al2–O1", "group": "OH", "length_ang": 1.761, "bond_order": 0.56, "charge": -0.9, "hydrogen_bonds_accepted": 1, "angle_from_the_leaving_atom": 120}, {"atoms": "Al2–Cl3", "group": "Cl", "length_ang": 2.221, "bond_order": 0.69, "charge": -0.49, "hydrogen_bonds_accepted": 1, "angle_from_the_leaving_atom": 96}, {"atoms": "Al2–Cl4", "group": "Cl", "length_ang": 2.156, "bond_order": 0.81, "charge": -0.45, "hydrogen_bonds_accepted": 0, "angle_from_the_leaving_atom": 111}, {"atoms": "Al2–Cl6", "group": "Cl", "length_ang": 2.936, "bond_order": 0.23, "charge": -0.7, "hydrogen_bonds_accepted": 1, "angle_from_the_leaving_atom": 72}]}], "net_reaction": {"about": "That bond's reaction with the neutral reagent, between separate molecules in the continuum with no explicit water, each at 1 mol/L but for water, which is pure. Against eight measured equilibria, ωB97M-V's net reactions are 28 kJ/mol (109%) too favourable for the four in which HF replaces a borate's OH, and 6 (47%) off on average for the rest.", "smiles": "Cl + [OH2]->[Al]([Cl])([Cl])[SbH2] >> [OH2]->[Al]([Cl])([Cl])[Cl] + [SbH3]", "free_energy_at_25_C_kJ_per_mol": {"ωB97M-V": -110.3, "PBE0-D3(BJ)": -98.9, "r²SCAN-D4": -111.5, "LC-ωPBE-D3(BJ)": -103.9, "CCSD(T)": -108.3, "ωB97M-V in C-PCM": -106.4}, "energy_without_thermal_terms_by_ωB97M-V_kJ_per_mol": -106.4}, "other_saddles_or_held_points": {"about": "These are the structures' own B3LYP-D4 energies, with no thermal terms, above the reactants' complex. None is on the paths above.", "list": [{"between": ["the reactants' complex", "an intermediate with the bond whole, and a new group other than water on the metal"], "is_a_saddle": true, "energy_kJ_per_mol": 35.2, "changing_bonds_ang": ["Al–Cl 2.65"]}, {"between": ["an intermediate with the bond whole, and a new group other than water on the metal", "an intermediate with the bond whole, and a new group other than water on the metal"], "is_a_saddle": true, "energy_kJ_per_mol": 62.4, "changing_bonds_ang": ["Sb–H 1.84", "O–H 1.43"]}]}, "starts_in_the_search": 9714, "series": ["AlCl₂(H₂O) bound to an element of group V, in which what changes is the group that leaves", "AlCl₂(H₂O)–SbH₂ with each etchant"], "structures_ang": {"the separate cluster": ["O -0.178 -0.324 -1.407", "Al 0.128 -0.786 0.405", "Cl 2.084 -1.737 0.403", "Cl -1.398 -2.296 0.731", "Sb -0.046 1.401 1.887", "H -0.087 -0.965 -2.138", "H 0.111 0.547 -1.736", "H 0.892 2.291 0.751", "H -1.506 1.868 1.105"], "the reactants' complex": ["O 1.412 -0.208 0.694", "Al 0.242 0.138 2.083", "Cl 1.304 -0.471 3.884", "Cl -1.382 -1.313 1.773", "Sb -0.377 2.716 2.011", "Cl 1.933 1.874 -1.410", "O -2.162 0.253 -1.011", "O 1.064 -2.205 -1.027", "O -0.037 -0.176 -2.318", "H 1.629 0.538 0.048", "H 1.334 -1.042 0.145", "H -1.551 2.500 0.770", "H -1.577 2.512 3.230", "H 0.618 0.564 -2.081", "H -2.142 1.168 -0.677", "H -2.082 -0.293 -0.203", "H 0.486 -2.943 -0.771", "H 1.855 -2.609 -1.421", "H 0.350 -1.019 -1.924", "H -0.920 0.017 -1.795"], "saddle 1": ["O -1.104 -1.427 0.371", "Al 0.120 -1.773 1.673", "Cl -0.913 -1.475 3.546", "Cl 0.729 -3.827 1.405", "Sb 2.089 -0.023 1.307", "Cl 1.952 2.992 -0.574", "O -0.649 1.587 -1.771", "O -2.253 0.869 0.343", "O -0.154 -1.114 -1.993", "H -1.613 -0.538 0.447", "H -0.304 -0.138 -2.055", "H 2.732 0.243 2.857", "H 3.377 -0.966 0.725", "H 2.033 1.660 0.290", "H -1.018 2.099 -2.509", "H 0.144 2.086 -1.478", "H -2.039 1.406 1.122", "H -1.722 1.256 -0.397", "H -0.742 -1.413 -0.589", "H -0.662 -1.503 -2.721"], "intermediate 1": ["O -0.020 -1.096 0.852", "Al -0.448 -0.392 -0.916", "Cl -1.604 -2.253 -1.390", "Cl -1.137 0.753 -2.722", "Sb -3.086 0.563 0.507", "Cl 2.928 -1.876 0.767", "O 1.244 -0.977 -1.579", "O 2.390 1.191 1.249", "O 0.272 1.238 -0.233", "H -0.228 -0.542 1.624", "H 0.911 -1.433 0.982", "H -3.374 2.161 1.039", "H -3.755 -0.166 1.900", "H 1.267 -1.601 -2.326", "H -4.527 0.459 -0.401", "H 1.924 -1.296 -0.912", "H 3.099 1.756 0.904", "H 2.723 0.268 1.151", "H 0.308 1.991 -0.845", "H 1.112 1.250 0.348"], "saddle 2": ["O 0.619 0.267 -1.902", "Al -0.936 -0.435 -1.164", "Cl -1.384 -2.341 -2.154", "Cl -2.196 0.977 -2.348", "Sb -2.770 -0.217 0.946", "Cl -0.462 2.288 0.890", "O 2.911 0.175 -0.777", "O 1.610 0.261 1.644", "O 0.152 -1.285 0.171", "H 0.571 1.018 -2.515", "H 3.463 0.944 -0.989", "H -3.981 -1.407 1.095", "H -2.225 -0.256 2.547", "H 1.742 0.086 2.589", "H 1.555 0.241 -1.468", "H 2.681 0.264 0.175", "H 0.994 1.045 1.571", "H 0.725 -0.746 0.816", "H 0.705 -2.018 -0.150", "H -3.775 1.138 1.023"], "the products' complex": ["O -0.823 1.498 -0.080", "Al -0.707 2.564 1.360", "Cl -1.231 1.397 3.092", "Cl -2.086 4.203 1.111", "Sb 1.526 -1.247 1.394", "Cl 1.317 3.292 1.460", "O -1.906 -0.809 -0.235", "O 0.044 -1.594 -2.027", "O 0.989 0.995 -1.813", "H -1.321 0.598 -0.076", "H -0.057 1.382 -0.754", "H 0.025 -1.935 1.869", "H 1.787 -2.512 0.254", "H 2.358 -2.138 2.611", "H -1.727 -1.298 0.585", "H -1.281 -1.196 -0.895", "H -0.175 -1.996 -2.883", "H 0.648 -2.221 -1.594", "H 0.754 0.050 -1.978", "H 1.867 0.969 -1.400"], "saddle 3": ["O 0.745 0.453 -1.981", "Al -0.858 1.011 -1.513", "Cl -2.086 -0.701 -2.216", "Cl -1.681 2.740 -2.505", "Sb -1.638 0.898 1.079", "Cl 0.897 2.786 0.031", "O 2.301 0.352 1.414", "O 1.559 -1.341 -0.366", "O -0.682 -2.505 0.221", "H 1.416 1.138 -1.819", "H 1.247 -0.665 -1.088", "H -2.141 2.353 1.764", "H -2.948 -0.091 1.495", "H 0.718 -1.843 -0.084", "H 1.881 1.172 1.050", "H 1.875 0.215 2.276", "H 1.859 -0.743 0.414", "H -1.271 -2.148 -0.471", "H -0.683 -3.466 0.082", "H -0.509 0.383 2.216"]}, "run_times": ["search by a learned potential (OrbMol-v2) plus a model of solvation, 6 runs (11 to 20 atoms): 124 to 1,383 s each on 16 vCPUs (AMD EPYC, Intel Xeon).", "convergence of saddles, with the descents to their ends, by B3LYP-D4 in C-PCM water, in PySCF, 6 runs (20 atoms): 302 to 1,421 s each on 8 vCPUs (AMD EPYC).", "relaxation of the lowest candidates by B3LYP-D4 in C-PCM water, in PySCF, 4 runs (20 atoms): 56 to 470 s each on 8 vCPUs (AMD EPYC).", "vibrations by B3LYP-D4 in C-PCM water, in PySCF, 6 runs (20 atoms): 438 to 723 s each on 16 vCPUs (AMD EPYC, Intel Xeon).", "def2-TZVPD single points in PySCF, in four functionals in SMD water, and in ωB97M-V also in C-PCM and a vacuum, 17 runs (2 to 20 atoms): 9 to 681 s each on 4 vCPUs (AMD EPYC, Intel Xeon).", "search by a learned potential (OrbMol-v2) plus a model of solvation, 4 runs (2 to 9 atoms): 9 to 179 s each on 4 vCPUs (AMD EPYC).", "relaxation of the lowest candidates by B3LYP-D4 in C-PCM water, in PySCF, 5 runs (2 to 11 atoms): 12 to 324 s each on 4 vCPUs (AMD EPYC).", "vibrations by B3LYP-D4 in C-PCM water, in PySCF, 5 runs (2 to 11 atoms): 7 to 196 s each on 4 vCPUs (AMD EPYC, Intel Xeon)."]}